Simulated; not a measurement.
{"material": "amorphous Ta₈₀Ti₂₀ oxide", "nominal_atomic_percent": {"O": 70.59, "Ta": 23.53, "Ti": 5.88}, "how_its_cells_were_made": "The learned potential PET-MAD-S 1.6 cooled 6 melts of about 102 atoms (starting temperature 4100 to 4500 K) at 91 to 99 K/ps, with its pressure corrected to DFT's, to 45% of their starting temperature, and then to 300 K in a few ps. VASP, in r²SCAN+rVV10 without spin, then relaxed each glass's atoms and volume at 0 K. Springs kept the hot anions from pairing. So fast a quench leaves more disorder than a real glass has, and the composition may really crystallise or unmix.", "cell": "Number 5 of 6. One cell's values scatter about the glass's.", "atoms_in_the_cell": {"O": 72, "Ta": 24, "Ti": 6}, "structure": {"method": "A learned potential's quench, last relaxed in r²SCAN+rVV10 by our DFT code.", "cubic_cell_side_angstrom": 11.121, "positions_angstrom": {"O": [[10.94, 10.97, 6.24], [7.3, 2.6, 6.97], [4.67, 2.35, 6.5], [2.82, 9.27, 10.07], [7.85, 4.96, 5.24], [8.03, 7.63, 3.42], [4.0, 1.81, 9.07], [2.5, 3.7, 7.51], [5.99, 0.28, 8.17], [7.94, 4.95, 2.24], [9.38, 8.62, 5.56], [3.91, 7.65, 6.5], [1.64, 5.97, 0.76], [3.81, 9.17, 1.45], [0.13, 3.47, 0.99], [1.37, 8.45, 2.42], [6.28, 4.51, 0.22], [5.41, 10.91, 10.9], [4.65, 7.1, 11.01], [10.1, 7.35, 7.9], [0.83, 5.62, 6.46], [7.17, 2.74, 3.72], [1.54, 10.81, 1.22], [6.59, 8.72, 0.73], [1.52, 1.88, 2.89], [9.96, 1.14, 2.33], [6.76, 6.1, 9.54], [7.56, 7.38, 6.99], [5.23, 4.89, 2.93], [6.14, 6.88, 4.94], [8.18, 10.57, 7.08], [10.27, 6.38, 1.81], [7.77, 8.8, 9.09], [5.75, 9.11, 3.46], [2.21, 1.25, 6.46], [10.14, 3.94, 3.37], [7.77, 2.27, 1.36], [1.24, 10.8, 3.93], [10.07, 6.3, 5.1], [3.46, 4.9, 5.44], [8.17, 10.92, 10.62], [9.1, 9.19, 1.45], [8.98, 4.24, 11.0], [1.51, 0.22, 8.9], [7.03, 0.02, 1.96], [2.85, 9.93, 7.23], [1.3, 2.83, 9.65], [5.09, 8.84, 8.92], [2.82, 4.14, 1.95], [3.73, 7.01, 3.62], [1.59, 7.47, 7.98], [8.33, 10.38, 3.81], [3.27, 9.58, 4.59], [7.07, 2.23, 9.81], [2.34, 2.16, 0.56], [1.34, 3.31, 5.06], [11.07, 0.75, 10.85], [5.16, 2.4, 1.49], [8.62, 4.92, 8.45], [8.83, 1.33, 4.91], [9.04, 7.22, 10.46], [3.67, 4.32, 10.59], [10.77, 9.29, 10.17], [3.72, 0.35, 2.66], [1.37, 5.64, 3.6], [1.26, 5.2, 9.53], [3.76, 2.95, 3.96], [9.89, 3.54, 6.07], [5.68, 4.02, 8.74], [5.8, 9.37, 6.15], [3.73, 6.24, 8.61], [0.97, 8.71, 5.75]], "Ta": [[8.06, 6.84, 5.18], [6.41, 3.77, 2.07], [1.64, 10.54, 5.74], [3.23, 8.39, 8.12], [1.88, 4.13, 0.02], [8.45, 6.84, 8.65], [4.77, 8.12, 4.87], [2.3, 1.92, 8.42], [11.07, 4.49, 4.99], [3.38, 2.14, 2.23], [8.95, 9.1, 10.75], [5.69, 2.21, 8.02], [0.46, 1.55, 1.41], [4.81, 9.09, 11.02], [7.53, 4.12, 9.82], [3.39, 5.15, 3.59], [4.91, 5.6, 9.97], [8.21, 1.17, 3.01], [1.12, 10.4, 10.46], [9.66, 4.66, 1.65], [9.24, 10.5, 5.6], [6.55, 9.7, 7.78], [7.34, 9.14, 2.49], [2.6, 9.9, 2.8]], "Ti": [[2.0, 5.52, 8.0], [11.1, 7.37, 6.39], [6.9, 0.86, 0.13], [0.92, 6.74, 2.17], [8.17, 3.15, 5.52], [3.08, 3.05, 5.71]]}}, "density": {"method": "The volume that VASP's r²SCAN+rVV10 gave after the learned potential's quench.", "known_error": "It was 4% from the measured density (root mean square) in 45 oxide glasses and dense films.", "g_per_cm3": 6.98}, "thermal_conductivity": {"method": "Calculated by the harmonic theory of Allen and Feldman, in r²SCAN+rVV10 without spin, by our plane-wave PAW DFT code. That relaxed the cell's atoms again at its volume, to 0.003 eV/Å, and found its force constants by perturbation theory, at 500 eV and Γ. They were interpolated to 4×4×4 wavevectors, with the long-ranged forces of the Born charges. A mode's diffusivity sums its couplings to the others by the heat flux, and we gave that sum's delta function a Gaussian's standard deviation of 1.1 meV, which is four spacings of the lower half of the modes. The modes have Bose–Einstein statistics, and the structure is frozen at every temperature. Anharmonicity, the long free paths of sound waves, any electrons' heat and a film's interfaces are left out.", "known_error": "It usually reads low, and it failed its check on films. For about 55 bulk oxide glasses at room temperature, it gave a median 0.8 of the measured value, and 0.65 to 1.1 for eight in ten. About a quarter of those were measured as diffusivities, which we multiplied by our own heat capacities. For 19 oxide and nitride films the median was 0.8 too, but that range was 0.5 to 1.6, and it predicted the changes between one laboratory's films no better than assuming none. In–Zn and In–Ga–Zn oxides read 0.45 to 0.75, and no oxide of Hf or Zr could be checked. Other temperatures are nearly unchecked, and the cold values can be much lower still, as Si₃N₄'s was at 100 K.", "at_300_k_w_per_m_k": 0.71, "along_x_y_and_z_at_300_k_w_per_m_k": [0.688, 0.705, 0.737], "by_temperature_w_per_m_k": {"100 K": 0.352, "150 K": 0.482, "200 K": 0.58, "250 K": 0.654, "300 K": 0.71, "400 K": 0.785, "500 K": 0.829, "600 K": 0.857}}, "dielectric_response": {"method": "Perturbation theory in r²SCAN+rVV10 by our DFT code, on a shifted 2×2×2 mesh, with the ions' part from the harmonic modes at Γ. One soft mode can dominate that part in a cell.", "known_error": "These weren't themselves checked against measurements. In 356 oxide cells both constants were a median 2% above those of a method in VASP, whose static constant erred by about 25% against measured oxides. That one was 1.6 to 1.8 times too high for five of nine films with much La or Zr, and only 0.4 to 0.6 of the four highest measured constants, those of Nb₂O₅, SrTa₂O₆, LaLuO₃ and a bismuth borate.", "electronic_dielectric_constant": 4.53, "static_dielectric_constant": 22.3, "mean_born_charges_e": {"O": -2.58, "Ta": 6.44, "Ti": 5.22}}, "run_times": ["r²SCAN+rVV10 relaxation, perturbation theory with a field and Allen–Feldman sums in our DFT code (102 atoms): 594 s on 16 vCPUs (AMD EPYC)."]}